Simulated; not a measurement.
{"formula": "LaCuW2O8", "space_group": "P-1", "property": "vacancy", "of": {"defect": "O vacancy", "site": ["O", "2i", 0.4814, 0.8261, 0.0116], "charge": 0}, "method": {"name": "r²SCAN supercell, relaxed in a fixed cell", "program": "dft", "known_error": "In 25 pure metals the vacancy's energy was 0.3 eV from the measured one on average and up to 1.1 eV off, and O's in twelve oxides 0.8 eV and up to 1.9; no alloy or metallic compound was checked, and of magnetic compounds only two oxides, whose O vacancies were 0.3 and 0.9 eV too high."}, "notes": ["It is in a supercell of 96 atoms that repeats every 10.5 Å.", "In the compound the chemical potential of O is at most its element's, and wherever it is lower, the vacancy costs less by as much.", "Only the neutral defect was calculated, though in a crystal with a gap a charged one may cost less.", "An element's sites are numbered in the order in which the structure lists them.", "The values leave out spin–orbit coupling.", "The remaining notes are on the crystal's structure and ground state.", "r²SCAN binds monovalent Cu in oxides too weakly against divalent Cu and the metal, by about 0.1 eV for each Cu atom in our test against measurement. So it makes Cu₂O unstable against CuO and Cu, though the real one is stable.", "r²SCAN puts Cu's and Ag's filled d levels too high, so such a compound's gap is typically 0.8 to 1.5 eV too narrow, and can close."], "values": {"formation_energy_with_its_atom_put_in_its_element_eV": 4.67, "the_same_with_no_atom_moved_eV": 5.35, "element_as": "O₂ molecules", "change_of_net_moment_muB": 0.0}, "structure": {"cell": {"a": 7.235, "b": 7.453, "c": 7.653, "alpha": 115.33, "beta": 115.44, "gamma": 90.98}, "sites": [["La", "2i", 0.1797, 0.2823, 0.4537], ["Cu", "2i", 0.2252, 0.6914, -0.0341], ["W", "2i", 0.2703, 0.2999, 0.0312], ["W", "2i", 0.3565, 0.9002, 0.7074], ["O", "2i", 0.052, 0.3092, 0.0883], ["O", "2i", 0.1495, 0.9962, 0.8041], ["O", "2i", 0.1802, 0.6476, 0.5567], ["O", "2i", 0.1987, 0.371, 0.8189], ["O", "2i", 0.2942, 0.9856, 0.5136], ["O", "2i", 0.3883, 0.1683, 0.2531], ["O", "2i", 0.4611, 0.5292, 0.2636], ["O", "2i", 0.4814, 0.8261, 0.0116]], "relaxed_in": "r²SCAN", "starting_structure": "a measured one from the Crystallography Open Database"}, "ground_state": {"method": "r²SCAN", "program": "dft", "energy_above_hull_meV_per_atom": 13, "magnetic_order": "none"}, "notes_on_the_results": {"notes": ["Of the sites that DFT relaxed, the cheapest is O8.", "Relaxing moves the nearest atoms: 1 Cu by 0.90 Å inwards; 2 W by under 0.01 Å on average. The distances that shorten by 0.4 Å or more, to under 3.6 Å, are 1 Cu–W from 3.64 to 2.69 Å, 1 Cu–W from 3.37 to 2.72 Å, 1 Cu–W from 3.38 to 2.92 Å, 1 Cu–O from 3.47 to 2.78 Å, 1 Cu–O from 3.89 to 3.11 Å, 1 Cu–O from 3.66 to 3.18 Å and 3 more, which may include new bonds.", "The crystal's gap in r²SCAN is 1.50 eV, and the vacancy leaves no level deep in it, and no free electrons or holes. Its filled levels lie in the valence band or near it, so any electrons that it frees lie that low, which doesn't rule out a deep donor.", "A learned potential (PET-OMat) gave DFT its first guesses, and looked for other minima only at other sites. From the undistorted crystal, DFT reached the same energy. Also relaxed: O1, 0.12 eV higher (its largest move is Cu's 1.46 Å and its shortest new contact is Cu–W at 2.47 Å); O4, 0.18 eV higher (its largest move is Cu's 1.72 Å and its shortest new contact is Cu–O at 2.15 Å); O2 from the undistorted crystal, 0.31 eV higher (its largest move is O's 0.35 Å); O2 from a pushed guess, 0.41 eV higher; O7, 0.57 eV higher; O2 from its first guess, 0.88 eV higher; O3, 0.90 eV higher; O5, 1.05 eV higher. A further site was relaxed only with that potential, which can't rule out O6."]}, "run_times": {"this_property": ["The learned potential PET-OMat, relaxations of a supercell with a vacancy (95 atoms, 8 defect positions): 5.1 min on 16 vCPUs (AMD EPYC).", "r²SCAN relaxation in a fixed cell, 16 runs (8 k-points): from 56 s (96 atoms, 5 steps) to 2.7 min (95 atoms, 16 steps) on 16 vCPUs (AMD EPYC), summing to 29 min.", "r²SCAN single point, 40 runs: from 19 s (24 atoms, 72 k-points) to 2.0 min (95 atoms, 8 k-points, spin-polarised) on 16 vCPUs, summing to 46 min.", "r²SCAN single point (24 atoms, 32 k-points): 17 s on 4 vCPUs (AMD EPYC).", "Together these used 21 vCPU-hours.", "Its runs, timed or not, include those on the perfect crystal, but not any shared ones behind its element's energy."]}}